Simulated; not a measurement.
{"formula": "SrUO2(SeO3)2", "space_group": "P-1", "property": "effective masses", "method": {"name": "r²SCAN without spin–orbit coupling or phonons, as the bare bands' conductivity masses, averaged over each edge's carriers at 300 K", "program": "The DFT code and BoltzTraP2 26.3.1"}, "notes": ["A carrier's mass is the harmonic mean over directions.", "The distance to the next band is the least at one k-point, among the states within 0.1 eV of the edge.", "A density-of-states mass gives the effective density of states at 300 K, and can lie under the conductivity mass where a band isn't parabolic.", "Values are capped at 50 mₑ. A heavier mass is only rough, and the interpolation's noise can make it far too light.", "In reality an actinide's 5f bands are much changed by spin–orbit coupling and by correlation, which are left out, so the figures for any edge that is made of them are only a rough guide.", "Coordinates of k are in the reciprocal axes of the conventional cell.", "The remaining notes are on the crystal's structure and ground state.", "Where empty 5f levels set the gap, that in r²SCAN can be far narrower than a hybrid functional's, and we haven't tested it against measurement.", "With spin–orbit coupling a gap in r²SCAN is usually too narrow, so it needn't be nearer the real one than the gap without."], "caution": "Some of these results are doubtful; see the notes after them.", "structure": {"cell": {"a": 5.713, "b": 6.804, "c": 11.316, "alpha": 104.49, "beta": 93.83, "gamma": 109.58}, "sites": [["Sr", "2i", 0.1671, 0.2511, 0.4385], ["U", "2i", 0.3326, 0.7382, 0.8361], ["Se", "2i", 0.1953, 0.1892, 0.8762], ["Se", "2i", 0.2282, 0.6945, 0.342], ["O", "2i", 0.0583, 0.5177, 0.6562], ["O", "2i", 0.0628, 0.6643, 0.909], ["O", "2i", 0.1818, 0.9814, 0.7514], ["O", "2i", 0.1784, 0.8961, 0.4434], ["O", "2i", 0.3814, 0.4143, 0.8426], ["O", "2i", 0.402, 0.1336, 0.9695], ["O", "2i", 0.4005, 0.1888, 0.2428], ["O", "2i", 0.422, 0.6246, 0.4257]], "relaxed_in": "r²SCAN", "starting_structure": "a measured one from the Crystallography Open Database"}, "values": {"electron_mass_mₑ": "over 50", "electron_masses_by_direction_mₑ": {"along b": "over 50", "at 8° from the normal to the bc plane": "over 50", "at 2° from the normal to the ab plane": "over 50"}, "electron_density_of_states_mass_mₑ": 32, "effective_density_of_conduction_states_at_300_K_per_cm3": 4.6e+21, "conduction_bottom_at": "Γ", "distance_to_the_next_conduction_band_eV": 0.06, "hole_mass_mₑ": 5.8, "hole_masses_by_direction_mₑ": {"at 5° from [11−1]": 3.2, "at 10° from [1−10]": 8.1, "at 22° from [111]": 12}, "hole_density_of_states_mass_mₑ": 8.5, "effective_density_of_valence_states_at_300_K_per_cm3": 6.2e+20, "valence_top_at": "near k = (0.19, 0.19, −0.63)", "distance_to_the_next_valence_band_eV": 0.02}, "ground_state": {"method": "r²SCAN", "program": "dft", "energy_above_hull_meV_per_atom": 0, "magnetic_order": "none"}, "notes_on_the_results": {"notes": ["The conduction band comes within 0.02 eV of its bottom at a point near k = (0.19, 0.19, −0.63) too.", "Electrons, whose edge lies at Γ: 340 mₑ along b, 4700 at 8° from the normal to the bc plane and 10000 at 2° from the normal to the ab plane, with a harmonic mean of 920. Their band comes within 0.02 eV of that edge at a point near k = (0.19, 0.19, −0.63), where the gap counts as direct. Their density-of-states mass, with all bands and valleys, is 32.0 mₑ. At the edge's own wavevector, the next band lies 0.08 eV higher. Among the states within 0.1 eV of the edge, that vertical distance falls to about 0.06 eV.", "With spin–orbit coupling the conduction bottom is at the zone-boundary point k = (0.5, −0.5, 0), so the electrons' masses may differ from these."], "on_the_method": {"known_error": "We have no test on bands as narrow as its electrons' and holes', whose masses depend strongly on the functional, and whose real carriers often hop as small polarons."}}, "run_times": {"this_property": ["r²SCAN single point with band energies, 5 runs (24 atoms, 24 k-points): from 21 s (bands at 82 k-points) to 60 s (bands at 320 k-points) on 16 vCPUs (AMD EPYC), summing to 4.0 min.", "r²SCAN single point with band energies (24 atoms, 24 k-points, bands at 2 k-points): 14 s on 4 vCPUs (AMD EPYC).", "BoltzTraP2, band interpolation and Boltzmann transport (24 atoms, 13 bands, 522 irreducible k-points): 10 s on 4 vCPUs (AMD EPYC).", "Together these used 65 vCPU-minutes."]}}